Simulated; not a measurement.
{"formula": "SrLa2Se4", "space_group": "I-42d", "property": "orbital make-up of the electronic states", "method": {"name": "r²SCAN+rVV10, with Löwdin's projections of the states", "program": "our DFT code", "known_error": "In our tests on 61 crystals, our DFT code and VASP agreed within 0.05 eV on a centre and 1 point on a share nine times in ten, but another choice of orbitals often changes a share by 10 to 60% of itself, and typically moves a centre by 0.1 eV, or by 0.3 for an early metal's d and 0.7 for a metal's p."}, "notes": ["Our DFT code projects the states on free atoms' orbitals, made orthogonal by Löwdin's method, and our own script averages over energy, so counts and shares are approximate.", "A shell's centre is the mean energy of the middle 80% of its filled states, over all its element's atoms, and its marks are the means around their 10% and 90% points. Its count includes its share of the bonds, so a formally empty shell has one too.", "Energies are from the valence-band top, and states are counted down to −12 eV, or −17 for La 5d and Se 4p. A shell may have gaps between its marks, so its centre is a mean and needn't be a level. Weight in a distant band can pull a mark far out, and the centre too.", "The shares of the highest filled and the lowest empty state are means over any states that are degenerate with them. Those within 0.3 eV can differ, since a flatter band nearby can outweigh that state.", "The rest of the states lies in shells that aren't named, such as most elements' outer s, or in no orbital, as between the atoms. Most metals' empty p shells aren't projected on, so their neighbours' counts and shares take in part of that weight.", "The empty d shell of Sr is projected on for the shares, and not for the counts.", "The d shells of Sr and La are wide enough to take in part of the neighbours' states, so their weight in the filled states can be too high.", "The f shell of La is empty in the free atom, so its count is mixed in from other states, and its weight in the filled states depends much on the projection.", "r²SCAN puts the empty f levels of La too low, so their share of the lowest empty states can be too high.", "These states are calculated without spin–orbit coupling, which would split Se 4p.", "The remaining notes are on the crystal's structure and ground state.", "The gap in r²SCAN+rVV10 is typically 20 to 30% too narrow, by our tests."], "caution": "The crystal's structure or ground state is in some doubt; see the notes after the results.", "structure": {"cell": {"a": 9.128, "c": 9.099}, "sites": [["Sr", "4a", 0, 0, 0], ["La", "8d", 0.3712, 0.25, 0.125], ["Se", "16e", 0.0751, 0.1743, 0.3056]], "relaxed_in": "r²SCAN+rVV10", "starting_structure": "a calculated one from the Materials Project"}, "values": {"filled_shells": {"La 5d": {"electrons_per_atom": 1.8, "centre_eV": null, "lower_mark_eV": null, "upper_mark_eV": -0.8}, "La 4f": {"electrons_per_atom": 0.2, "centre_eV": -1.19, "lower_mark_eV": -4.0, "upper_mark_eV": -0.3}, "Se 4p": {"electrons_per_atom": 4.8, "centre_eV": -1.78, "lower_mark_eV": -3.2, "upper_mark_eV": -0.5}}, "shares_within_0.3_eV_of_the_valence_band_top_percent": {"Se 4p": 86, "La 4f": 5, "La 5d": 5, "Sr 4d": 3, "the rest": 2}, "shares_within_0.3_eV_of_the_conduction_band_bottom_percent": {"La 5d": 57, "La 4f": 25, "Sr 4d": 8, "Se 4p": 5, "the rest": 6}, "shares_of_the_highest_filled_state_percent": {"Se 4p": 90, "La 4f": 4, "La 5d": 2, "Sr 4d": 1, "the rest": 2}, "shares_of_the_lowest_empty_state_percent": {"La 5d": 70, "Sr 4d": 10, "La 4f": 10, "Se 4p": 5, "the rest": 5}}, "ground_state": {"method": "r²SCAN+rVV10", "program": "our DFT code", "energy_above_hull_meV_per_atom": 0, "magnetic_order": "none"}, "notes_on_the_results": {"notes": ["Part of La 5d lies far down, among the s bands, which pull its lower mark down to −11.0 eV, and can pull its centre too, which comes out at −2.87 eV, so neither is given as a value.", "The remaining notes are on the crystal's structure and ground state.", "Learned potentials relaxed some other structures of this formula and put them higher, and DFT didn't calculate them, so one may still be lower."]}, "run_times": {"this_property": ["Our DFT code, r²SCAN+rVV10 single point with density of states, 2 runs (14 atoms, 4×4×4 k-mesh, 9×9×9 k-mesh for the density of states): 50 s to 1.8 min each on 16 vCPUs (AMD EPYC).", "Of these, the runs added for the analysis of the shells (methods run: r²SCAN+rVV10) used 29 vCPU-minutes.", "Of these, the runs added for the analysis of the band edges (methods run: r²SCAN+rVV10) used 13 vCPU-minutes.", "A calculation may also rest on runs that weren't added for it."]}}